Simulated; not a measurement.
{"step": "H2* → 2 H*", "covered_by": "Si*, 18 in the cell, or 14.5 a nm²", "face": "tetragonal WSi₂(112)", "about": "Part of a network of reactions for the thermal atomic layer deposition of WSi2 on itself. The slab was cut from the crystal at rev-vdW-DF2's lattice (a = 3.226, c = 7.858 Å), and is 8.4 Å thick, with its lowest 57% of atoms held and Si outermost. In rev-vdW-DF2 it had the lowest surface energy of 19 endings of 9 low-index faces that aren't polar, each in its smallest cell, at chemical potentials midway between those of the film's equilibria with its two neighbouring solids. In rev-vdW-DF2's tests of this slab with Cl, CO and an adatom, a finer k-mesh than the energies' moved an energy of adsorption by up to 0.005 eV (0.3%), a wider cell (where the site was the same) by 0.04 eV (2.4%), and more held layers by 0.09 eV (5.5%), where the percentages are of those energies' mean size. Its outer atoms shift off their symmetric places, in patterns that lie within 0.02 eV a cell of one another. The film is taken to be this form of the crystal, though it may grow in another, or be amorphous.", "method": "Plane-wave PAW DFT in our DFT code. rev-vdW-DF2 made the structures and vibrations, from starts that learned potentials proposed, and r²SCAN+rVV10, optB88-vdW and RPBE are single points on those structures. optB88-vdW is close kin to rev-vdW-DF2, so their agreement shows little. RPBE has no dispersion, so it binds large fragments too weakly, to the slab and to each other. A star marks what is adsorbed. Energies are electronic, with no zero-point energy unless they say so. PET-MAD ran with D3 dispersion. The slab is W24Si60, with its lowest 48 atoms held, in a cell of 1.24 nm² by 25 Å, with a dipole correction. Its k-mesh is 2×2 shifted for structures and 3×3 for energies, which are extrapolated from a Gaussian smearing of 0.2 eV. Each energy had a search for lower electronic states. rev-vdW-DF2's also tested for a magnet, and the other methods have spin only where it found one. In a bond or a structure the slab's atoms are marked (s) and the layer's (l), and z is from the slab's highest atom under the layer alone. Atoms count as bonded within 1.22 times the sum of their covalent radii plus 0.1 Å, and hollows of different stacking aren't told apart. Wavenumbers are with the slab held still, so by the reduced mass the stretch of a bond to one of its atoms is too low, by up to about half where that atom is much the lighter. The layer is held still too, so the stretch of a heavy atom's bond to one of its light atoms can be several times too low. The layer serves as the surface. Its atoms stay near their places in the lowest arrangement found in which all touch the slab, and none of the slab's moves by over about 1.8 Å. Each energy is taken against that layer alone. Whatever the equation names is added to the whole layer. Whether such a layer would form, or last at a process's temperature, isn't tested here. Each reactant and product is at its lowest found, in a cell of its own with the whole layer. But H2* was sought by landing the free molecule, so a lower form may lie behind a barrier. A path may pass through such a form, and the values still count from the given one.", "the_layer_alone_in_rev-vdW-DF2": {"copies_by_their_bonds": {"Si to 1 Si": 7, "Si to 2 Si and 1 W": 6, "Si to 2 Si": 2, "Si to 1 Si and 1 W": 1, "Si to 3 Si and 1 W": 1, "Si to 3 Si": 1}, "contacts_of_bonding_length_between_copies": {"Si–Si": 27}, "it_rebuilds_the_face": "It moves atoms of the slab by up to about 1.4 Å."}, "search": "The learned potential PET-MAD began 18 scans and 40 guesses with the bonds half made, and refined the lowest. DFT tried 1 of its lowest paths, and a lower one may exist. Moves between sites are taken to be faster than the step.", "known_errors": ["Against 15 barriers of small molecules on Ru, Rh, Ir and NiAl, derived from measurements (three are those of functionals that match molecular beams, one of them RPBE), the mean absolute error was 0.41 eV (46% of the mean size) in rev-vdW-DF2, 0.50 (55%) in r²SCAN+rVV10, 0.35 (39%) in optB88-vdW and 0.16 (18%) in RPBE. On average rev-vdW-DF2 put the 7 from the gas 0.56 eV (77%) too low, the 5 splittings on the surface 0.29 eV (31%) too low and the 3 recombinations 0.28 eV (22%) too high. In rev-vdW-DF2, 29 differences between them of over 0.2 eV (0.87 on average) were 58% off, and 86% had the right sign. So rev-vdW-DF2 missed our pass mark (0.2 eV and 25%, with differences under 50% off and 85% right in sign). RPBE met it. Trends between faces are barely tested. No measured case had a halogen, a precursor or a large ligand, or was on Mo or a silicide.", "That check is of clean faces. Among spectators only two values were checked, water's binding among O on Ru and CO's barrier to burning among O on Rh (with 0.44 of a layer, against the measured 0.5), and the mean absolute error was 0.18 eV (20% of the mean size) in rev-vdW-DF2, 0.33 (37%) in r²SCAN+rVV10, 0.18 (21%) in optB88-vdW and 0.27 (30%) in RPBE. These are too few for a pass.", "A lower arrangement may exist. A fragment that is no step's reactant has seldom had such a start.", "Of 161 random states and tops on covered faces, a search twice as long from another seed found one lower by over 0.1 eV for 29 (18%), by 1.12 eV at most, and only a higher one for 25. It found one for 1 of the 2 that had none.", "In 14 random cases with no spin in the narrower cells, VASP's r²SCAN+rVV10 gave the saddles' heights over their two ends within 0.008 eV of this program's on average (1.0% of their mean size), and 0.04 eV at worst."], "outcome": "The top is a saddle that was converged on DFT's forces, with a negative curvature along its mode. DFT relaxations from its two sides gave the structures before and after it. Those could stop at 0.05 eV/Å, so either may be a shelf and no true minimum.", "top_above_the_reactants_eV": {"covered": {"rev-vdW-DF2": 0.53, "r²SCAN+rVV10": 0.52, "optB88-vdW": 0.54, "RPBE": 0.63, "range": "0.11 eV, 20% of their mean size (0.02 eV without RPBE)"}, "clean": {"rev-vdW-DF2": 0.65, "r²SCAN+rVV10": 0.6, "optB88-vdW": 0.72, "RPBE": 0.73}}, "top_above_the_free_molecule_eV": {"clean": {"rev-vdW-DF2": 0.59, "r²SCAN+rVV10": 0.55, "optB88-vdW": 0.64, "RPBE": 0.75}}, "top_above_the_products_eV": {"clean": {"rev-vdW-DF2": 1.73, "r²SCAN+rVV10": 1.92, "optB88-vdW": 1.8, "RPBE": 1.8}}, "reaction_energy_eV": {"clean": {"rev-vdW-DF2": -1.08, "r²SCAN+rVV10": -1.31, "optB88-vdW": -1.08, "RPBE": -1.06}}, "rates": {"about": "By transition-state theory, at kT/h over the highest in free energy of the top and the two sides, with no tunnelling, diffusion or count of equivalent paths. Where two fragments meet, a constant is per site, and is to be multiplied by both coverages. The adsorbate's atoms vibrate harmonically on a rigid slab, with imaginary modes and those under 50 cm⁻¹ raised to that, which understates the entropy of what is loosely bound. They leave out the layer's own vibrations and the entropy of its arrangements.", "°C": [200, 300, 400], "forward": {"rev-vdW-DF2_zero_point_change_to_the_top_eV": 0.0, "rev-vdW-DF2_prefactor_over_the_top_at_300_°C_per_s": "5.0e+09", "log10_rate_constant_per_s": {"rev-vdW-DF2": [4.2, 5.0, 5.6], "r²SCAN+rVV10": [4.3, 5.1, 5.6], "optB88-vdW": [4.1, 4.9, 5.5], "RPBE": [3.1, 4.1, 4.8], "range": [1.2, 1.0, 0.8], "range_without_RPBE": [0.2, 0.2, 0.1]}}}, "in_rev-vdW-DF2": {"apart": {"H2*": "no bond to the slab", "H*": "H to 1 Si"}, "along_the_path": {"before": {"eV_against_the_top_on_the_structures_mesh": -0.53, "parting_H1–H2_Å": 0.75, "bonded": "no bond to the slab"}, "top": {"eV_against_the_top_on_the_structures_mesh": 0.0, "parting_H1–H2_Å": 0.89, "bonded": "H to 1 Si"}, "after": {"eV_against_the_top_on_the_structures_mesh": -0.7, "parting_H1–H2_Å": 1.89, "bonded": "H to 1 Si (×2)"}}, "at_the_top": {"bonds_to_the_slab_Å": {"H2–Si(l)": [1.83]}, "own_bonds_Å": {"H1–H2": 0.89}, "bader_charge_e": -0.22, "bader_charges_e": {"H1": -0.01, "H2": -0.2}, "work_function_eV": {"the_layer_alone": 4.77, "with_it": 4.78}, "wavenumbers_cm-1": "386i 391 620 758 1034 1947", "structure_Å": "H1 0.00 0.00 2.76; H2 0.64 -0.59 2.95; Si(l) 1.61 -1.52 1.71"}}, "doubts": ["Some of these results are doubtful; see the notes after them."], "notes_on_the_results": {"doubts": ["H2* moves distant atoms of the slab or the layer by up to 0.44 Å, so its energy may include a change of the face itself.", "In rev-vdW-DF2 3 of 6 starts of H2* didn't stay as they were. The lowest of those moved an atom of the surface by 1.7 Å, 0.31 eV above the given state.", "H* moves an atom of the slab or the layer by 1.5 Å, so it doesn't simply lie on the face as that was cut."]}, "run_times": ["a search for a fragment's layers with the learned potential PET-MAD (113 atoms): 3,032 s on 16 vCPUs (AMD EPYC).", "anneals by molecular dynamics, and relaxations with a learned potential, and not DFT (102 atoms): 103 s on one shared H100.", "relaxations with a learned potential, and not DFT (102 atoms): 2 s on one shared H100.", "rev-vdW-DF2 relaxation of a slab in our DFT code, 5 runs (102 atoms): 54 to 123 s each on 16 vCPUs (AMD EPYC).", "rev-vdW-DF2 single point on a slab in our DFT code, with a search for lower electronic states, 3 runs (102 to 104 atoms): 84 to 355 s each on 16 vCPUs (AMD EPYC, Intel Xeon).", "a search for a fragment's poses with the learned potential PET-MAD (104 atoms): 265 s on 16 vCPUs (Intel Xeon).", "a search for a step's saddles with the learned potential PET-MAD (104 atoms): 1,521 s on 16 vCPUs (AMD EPYC).", "rev-vdW-DF2 search for a saddle and its ends in our DFT code, with the learned potential PET-MAD choosing the steps (104 atoms): 1,032 s on 16 vCPUs (Intel Xeon).", "r²SCAN+rVV10 single point on a slab in our DFT code, with a search for lower electronic states, 2 runs (102 to 104 atoms): 109 to 140 s each on 16 vCPUs (AMD EPYC).", "optB88-vdW single point on a slab in our DFT code, with a search for lower electronic states, 2 runs (102 to 104 atoms): 31 to 58 s each on 16 vCPUs (AMD EPYC).", "RPBE single point on a slab in our DFT code, with a search for lower electronic states, 2 runs (102 to 104 atoms): 29 to 34 s each on 16 vCPUs (AMD EPYC).", "rev-vdW-DF2 force constants of an adsorbate by finite differences in our DFT code (104 atoms): 112 s on 16 vCPUs (AMD EPYC)."]}